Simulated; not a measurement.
{"series": "On fluorides and fluorinated surfaces, a metal atom takes 1 dmae in exchange for the surface's halide", "what_changes": "the surface", "about": "These values are gathered from the members' own records, and the series may have further members that aren't given here. A pair of members is compared in the methods that have both. The methods disagree on it if two put it in opposite orders, each by more than any stated margin, and it's otherwise too close to tell if one is within that margin. Signs are counted likewise. A percentage is null where the mean size is within the margin. Agreement between methods doesn't show that they're right.", "quantities": [{"quantity": "the energy to take up the last ligand from its acid, in eV", "methods_and_checks": ["A model of a step in thermal atomic layer etching. Materials and reagents are varied systematically, so this pair needn't be a known or workable etch. Each value is the energy of its equation's right side less the left, so a large positive one is a very unfavourable step. What isn't in square brackets is a gas. Each gas is the one written molecule, though some would condense or form dimers, as those of Al and Ga do strongly. Plane-wave PAW DFT, with no zero-point terms. Learned potentials proposed the structures, r²SCAN+rVV10 converged them, and any other method is a single point on those. RPBE has no dispersion term, so can put a state that dispersion binds, as it does a large adsorbed molecule, far too high. This sort missed our check against the temperatures at which chlorosilanes and TiCl₄ begin to etch fluoride powders, which tests only an order. Over 17 cases, the energy of an atom's whole removal from one flat face in r²SCAN+rVV10 put 28 of 38 like pairs (74%) in the measured order, where the mark was 75% and chance gives 50%. Those cases rest on seven slabs, and no other ligand or sort of surface was tested. With two or more ligands on the atom, one search alone can miss a far lower form. "], "members": [{"member": "GaF₃(01-12) at its fivefold site", "note": "[surface] + Hdmae → [Ga with 1 dmae] + HF. With 1 dmae, 1 of the surface's own F has gone to a new site, and that state's energy includes this, on which the methods can differ much. dmae is 2-dimethylaminoethoxide.", "r²SCAN+rVV10": -1.85, "HSE06-D3(BJ)": -1.71, "rev-vdW-DF2": -1.68, "RPBE": -0.42, "ωB97M-V": -1.91}, {"member": "HfF₄(100)", "note": "[surface] + Hdmae → [Hf with 1 dmae] + HF. dmae is 2-dimethylaminoethoxide.", "r²SCAN+rVV10": -1.2, "HSE06-D3(BJ)": -1.14, "RPBE": 0.01, "ωB97M-V": -1.28}, {"member": "InF₃(01-12)", "note": "[surface] + Hdmae → [In with 1 dmae] + HF. With 1 dmae, 1 of the surface's own F has gone to a new site, and that state's energy includes this, on which the methods can differ much. dmae is 2-dimethylaminoethoxide.", "r²SCAN+rVV10": -0.78, "HSE06-D3(BJ)": -0.8, "rev-vdW-DF2": -0.79, "RPBE": 0.18, "ωB97M-V": -0.81}, {"member": "LaF₃(0001)", "note": "[surface] + Hdmae → [La with 1 dmae] + HF. dmae is 2-dimethylaminoethoxide.", "r²SCAN+rVV10": -0.23, "HSE06-D3(BJ)": -0.33, "rev-vdW-DF2": -0.17, "RPBE": 0.79, "ωB97M-V": -0.31}, {"member": "LiF(100)", "note": "[surface] + Hdmae → [Li with 1 dmae] + HF. dmae is 2-dimethylaminoethoxide.", "r²SCAN+rVV10": 0.67, "HSE06-D3(BJ)": 0.43, "rev-vdW-DF2": 0.75, "RPBE": 1.43, "ωB97M-V": 0.64}, {"member": "MgF₂(110)", "note": "[surface] + Hdmae → [Mg with 1 dmae] + HF. dmae is 2-dimethylaminoethoxide.", "r²SCAN+rVV10": -0.54, "HSE06-D3(BJ)": -0.6, "rev-vdW-DF2": -0.41, "RPBE": 0.54, "ωB97M-V": -0.61}, {"member": "ScF₃(100) at its fivefold site", "note": "[surface] + Hdmae → [Sc with 1 dmae] + HF. dmae is 2-dimethylaminoethoxide. Its own record lists a doubt.", "r²SCAN+rVV10": -0.81, "HSE06-D3(BJ)": -0.74, "rev-vdW-DF2": -0.62, "RPBE": 0.44, "ωB97M-V": -0.87}, {"member": "SnF₄(001)", "note": "[surface] + Hdmae → [Sn with 1 dmae] + HF. dmae is 2-dimethylaminoethoxide.", "r²SCAN+rVV10": -1.44, "HSE06-D3(BJ)": -1.17, "rev-vdW-DF2": -1.56, "RPBE": -0.41, "ωB97M-V": -1.48}, {"member": "SrF₂(111)", "note": "[surface] + Hdmae → [Sr with 1 dmae] + HF. dmae is 2-dimethylaminoethoxide.", "r²SCAN+rVV10": 0.37, "HSE06-D3(BJ)": 0.21, "rev-vdW-DF2": 0.39, "RPBE": 1.03, "ωB97M-V": 0.34}, {"member": "ZnF₂(110)", "note": "[surface] + Hdmae → [Zn with 1 dmae] + HF. dmae is 2-dimethylaminoethoxide.", "r²SCAN+rVV10": -1.21, "HSE06-D3(BJ)": -1.08, "rev-vdW-DF2": -1.07, "RPBE": 0.1, "ωB97M-V": -1.23}, {"member": "fluorinated bixbyite In₂O₃(111), with 3.4 F per nm²", "note": "[surface] + Hdmae → [In with 1 dmae] + HF. dmae is 2-dimethylaminoethoxide.", "r²SCAN+rVV10": -0.72, "HSE06-D3(BJ)": -0.74, "rev-vdW-DF2": -0.62, "RPBE": 0.44, "ωB97M-V": -0.79}, {"member": "fluorinated monoclinic HfO₂(-111), with 18.3 F per nm²", "note": "[surface] + Hdmae → [Hf with 1 dmae] + HF. It starts from a rebuilt surface, 1.19 eV below the prepared one in r²SCAN+rVV10, in which the Hf atom has already come out onto the surface, 6.3 Å from its site, and has 6 F as neighbours. An O and an F have also traded sites 8 Å from that atom, which gives 0.2 eV of that gain. With 1 dmae, 1 of the surface's own O has changed site. That state's energy includes this, on which the methods can differ much. With 1 dmae, the Hf atom has moved 6.5 Å from its place in the rebuilt surface. dmae is 2-dimethylaminoethoxide. The whole face can rebuild to a lower form. Its own record lists a doubt.", "r²SCAN+rVV10": -1.35, "HSE06-D3(BJ)": -1.11, "rev-vdW-DF2": -0.83, "RPBE": 1.23, "ωB97M-V": -1.45}, {"member": "fluorinated monoclinic ZrO₂(-111), with 18.0 F per nm²", "note": "[surface] + Hdmae → [Zr with 1 dmae] + HF. It starts from a rebuilt surface, 0.85 eV below the prepared one in r²SCAN+rVV10, in which the Zr atom has already come out onto the surface, 6.4 Å from its site, and has 6 F as neighbours. An O and an F have also traded sites 8 Å from that atom, which gives 0.2 eV of that gain. With 1 dmae, 1 of the surface's own O has changed site. That state's energy includes this, on which the methods can differ much. With 1 dmae, the Zr atom has moved 6.5 Å from its place in the rebuilt surface. dmae is 2-dimethylaminoethoxide. The whole face can rebuild to a lower form. Its own record lists a doubt.", "r²SCAN+rVV10": -1.22, "HSE06-D3(BJ)": -1.13, "rev-vdW-DF2": -0.84, "RPBE": 1.06, "ωB97M-V": -1.35}, {"member": "fluorinated rutile SnO₂(110), with 9.3 F per nm²", "note": "[surface] + Hdmae → [Sn with 1 dmae] + HF. On the surface one dmae is more a radical than an anion. In the surface with 1 dmae on its Sn atom and 1 F fewer, the gap has all but closed in r²SCAN+rVV10, and the methods can differ much over that. dmae is 2-dimethylaminoethoxide. By a learned potential, the surface with 1 dmae on its Sn atom and 1 F fewer is metastable by about 0.8 eV. HSE06-D3(BJ) is less sure here. Its own record lists a doubt.", "r²SCAN+rVV10": -0.7, "HSE06-D3(BJ)": -0.5, "rev-vdW-DF2": -1.04, "RPBE": -0.4}, {"member": "fluorinated wurtzite ZnO(10-10), with 11.9 F per nm²", "note": "[surface] + Hdmae → [Zn with 1 dmae] + HF. With 1 dmae, 1 of the surface's own O has changed site. That state's energy includes this, on which the methods can differ much. With 1 dmae, the Zn atom has moved 4.4 Å from its site, and is already partly removed. dmae is 2-dimethylaminoethoxide. The whole face can rebuild to a lower form.", "r²SCAN+rVV10": -1.29, "HSE06-D3(BJ)": -1.03, "rev-vdW-DF2": -0.97, "ωB97M-V": -1.28}, {"member": "fluorinated α-Al₂O₃(0001), with 10.2 F per nm²", "note": "[surface] + Hdmae → [Al with 1 dmae] + HF. It starts from a rebuilt surface, 0.97 eV below the prepared one in r²SCAN+rVV10, in which the Al atom has moved 5.5 Å and has 3 F and 3 O as neighbours. dmae is 2-dimethylaminoethoxide. Its own record lists a doubt.", "r²SCAN+rVV10": -2.04, "HSE06-D3(BJ)": -2.14, "rev-vdW-DF2": -1.94, "ωB97M-V": -2.14}, {"member": "fluorinated α-Al₂O₃(0001), with 15.3 F per nm²", "note": "[surface] + Hdmae → [Al with 1 dmae] + HF. dmae is 2-dimethylaminoethoxide. Its own record lists a doubt.", "r²SCAN+rVV10": 0.09, "HSE06-D3(BJ)": -0.03, "rev-vdW-DF2": 0.09, "RPBE": 0.9, "ωB97M-V": -0.05}, {"member": "fluorinated β-Ga₂O₃(010), with 11.6 F per nm²", "note": "[surface] + Hdmae → [Ga with 1 dmae] + HF. dmae is 2-dimethylaminoethoxide. The whole face can rebuild to a lower form.", "r²SCAN+rVV10": -1.65, "HSE06-D3(BJ)": -1.62, "rev-vdW-DF2": -1.5, "RPBE": -0.43, "ωB97M-V": -1.7}, {"member": "α-AlF₃(01-12) at its fivefold site", "note": "[surface] + Hdmae → [Al with 1 dmae] + HF. With 1 dmae, 1 of the surface's own F has gone to a new site, and that state's energy includes this, on which the methods can differ much. dmae is 2-dimethylaminoethoxide.", "r²SCAN+rVV10": -1.27, "HSE06-D3(BJ)": -1.19, "rev-vdW-DF2": -1.12, "RPBE": 0.1, "ωB97M-V": -1.36}, {"member": "α-AlF₃(01-12) at its sixfold site", "note": "[surface] + Hdmae → [Al with 1 dmae] + HF. dmae is 2-dimethylaminoethoxide.", "r²SCAN+rVV10": -0.97, "HSE06-D3(BJ)": -0.86, "rev-vdW-DF2": -0.78, "RPBE": 0.54}, {"member": "α-AlF₃(01-12) with one added AlF₃ unit", "note": "[surface] + Hdmae → [Al with 1 dmae] + HF. dmae is 2-dimethylaminoethoxide.", "r²SCAN+rVV10": -1.16, "rev-vdW-DF2": -0.96}, {"member": "α-cristobalite SiO₂(101) with 4.9 F per nm²", "note": "[surface] + Hdmae → [Si with 1 dmae] + HF. dmae is 2-dimethylaminoethoxide.", "r²SCAN+rVV10": -0.04, "HSE06-D3(BJ)": -0.06, "rev-vdW-DF2": -0.03, "RPBE": 0.94, "ωB97M-V": -0.16}, {"member": "β-Si₃N₄(0001) with 6.0 F and 6.0 NH per nm²", "note": "[surface] + Hdmae → [Si with 1 dmae] + HF. dmae is 2-dimethylaminoethoxide. Its own record lists a doubt.", "r²SCAN+rVV10": 0.13, "HSE06-D3(BJ)": 0.01, "rev-vdW-DF2": 0.1, "RPBE": 0.78, "ωB97M-V": 0.01}, {"member": "β-ZrF₄(100)", "note": "[surface] + Hdmae → [Zr with 1 dmae] + HF. dmae is 2-dimethylaminoethoxide.", "r²SCAN+rVV10": -1.12, "HSE06-D3(BJ)": -1.07, "rev-vdW-DF2": -0.95, "RPBE": 0.04, "ωB97M-V": -1.16}, {"member": "β-ZrF₄(100) with one added ZrF₄ unit", "note": "[surface] + Hdmae → [Zr with 1 dmae] + HF. It starts from a rebuilt surface, 0.06 eV below the prepared one in r²SCAN+rVV10, in which the Zr atom has 6 F as neighbours. HSE06-D3(BJ), rev-vdW-DF2 and above all RPBE put the prepared surface below the rebuilt one, which shifts their values wherever only one side is rebuilt. dmae is 2-dimethylaminoethoxide.", "r²SCAN+rVV10": -1.07, "ωB97M-V": -1.09}]}, {"quantity": "the energy for the atom to leave with its ligands, in eV", "methods_and_checks": ["A model of a step in thermal atomic layer etching. Materials and reagents are varied systematically, so this pair needn't be a known or workable etch. Each value is the energy of its equation's right side less the left, so a large positive one is a very unfavourable step. What isn't in square brackets is a gas. Each gas is the one written molecule, though some would condense or form dimers, as those of Al and Ga do strongly. Plane-wave PAW DFT, with no zero-point terms. Learned potentials proposed the structures, r²SCAN+rVV10 converged them, and any other method is a single point on those. RPBE has no dispersion term, so can put a state that dispersion binds, as it does a large adsorbed molecule, far too high. This sort missed our check against the temperatures at which chlorosilanes and TiCl₄ begin to etch fluoride powders, which tests only an order. Over 17 cases, the energy of an atom's whole removal from one flat face in r²SCAN+rVV10 put 28 of 38 like pairs (74%) in the measured order, where the mark was 75% and chance gives 50%. Those cases rest on seven slabs, and no other ligand or sort of surface was tested. With two or more ligands on the atom, one search alone can miss a far lower form. "], "members": [{"member": "GaF₃(01-12) at its fivefold site", "note": "[Ga with 1 dmae] → [vacancy] + GaF₂(dmae). With 1 dmae, 1 of the surface's own F has gone to a new site, and that state's energy includes this, on which the methods can differ much. In r²SCAN+rVV10 the vacancy can heal by 1.1 eV.", "r²SCAN+rVV10": 5.51, "HSE06-D3(BJ)": 4.92, "rev-vdW-DF2": 4.46, "RPBE": 2.07, "ωB97M-V": 5.39}, {"member": "HfF₄(100)", "note": "[Hf with 1 dmae] → [vacancy] + HfF₃(dmae).", "r²SCAN+rVV10": 4.49, "HSE06-D3(BJ)": 4.07, "rev-vdW-DF2": 3.45, "RPBE": 0.94, "ωB97M-V": 4.58}, {"member": "InF₃(01-12)", "note": "[In with 1 dmae] → [vacancy] + InF₂(dmae). With 1 dmae, 1 of the surface's own F has gone to a new site, and that state's energy includes this, on which the methods can differ much.", "r²SCAN+rVV10": 4.73, "HSE06-D3(BJ)": 4.35, "rev-vdW-DF2": 3.83, "RPBE": 1.82, "ωB97M-V": 4.6}, {"member": "LaF₃(0001)", "note": "[La with 1 dmae] → [vacancy] + LaF₂(dmae).", "r²SCAN+rVV10": 6.53, "HSE06-D3(BJ)": 6.22, "rev-vdW-DF2": 5.52, "RPBE": 2.63, "ωB97M-V": 6.82}, {"member": "LiF(100)", "note": "[Li with 1 dmae] → [vacancy] + Li(dmae).", "r²SCAN+rVV10": 3.84, "HSE06-D3(BJ)": 4.1, "rev-vdW-DF2": 3.41, "RPBE": 2.21, "ωB97M-V": 3.79}, {"member": "MgF₂(110)", "note": "[Mg with 1 dmae] → [vacancy] + MgF(dmae). In r²SCAN+rVV10 the vacancy can heal by 1.0 eV.", "r²SCAN+rVV10": 6.57, "HSE06-D3(BJ)": 6.36, "rev-vdW-DF2": 5.73, "RPBE": 3.85, "ωB97M-V": 6.4}, {"member": "ScF₃(100) at its fivefold site", "note": "[Sc with 1 dmae] → [vacancy] + ScF₂(dmae). In r²SCAN+rVV10 the vacancy can heal by 0.5 eV. Its own record lists a doubt.", "r²SCAN+rVV10": 5.35, "HSE06-D3(BJ)": 5.8, "rev-vdW-DF2": 4.96, "RPBE": 3.99, "ωB97M-V": 5.47}, {"member": "SnF₄(001)", "note": "[Sn with 1 dmae] → [vacancy] + SnF₃(dmae).", "r²SCAN+rVV10": 5.11, "HSE06-D3(BJ)": 4.42, "rev-vdW-DF2": 4.07, "RPBE": 1.51, "ωB97M-V": 4.93}, {"member": "SrF₂(111)", "note": "[Sr with 1 dmae] → [vacancy] + SrF(dmae).", "r²SCAN+rVV10": 6.69, "HSE06-D3(BJ)": 6.72, "rev-vdW-DF2": 6.12, "RPBE": 4.53, "ωB97M-V": 6.82}, {"member": "ZnF₂(110)", "note": "[Zn with 1 dmae] → [vacancy] + ZnF(dmae). In r²SCAN+rVV10 the vacancy can heal by 0.7 eV.", "r²SCAN+rVV10": 4.89, "HSE06-D3(BJ)": 4.37, "rev-vdW-DF2": 3.91, "RPBE": 1.69, "ωB97M-V": 4.78}, {"member": "fluorinated bixbyite In₂O₃(111), with 3.4 F per nm²", "note": "[In with 1 dmae] → [vacancy] + InF₂(dmae).", "r²SCAN+rVV10": 6.46, "HSE06-D3(BJ)": 6.05, "rev-vdW-DF2": 5.36, "RPBE": 2.94, "ωB97M-V": 6.58}, {"member": "fluorinated monoclinic HfO₂(-111), with 18.3 F per nm²", "note": "[Hf with 1 dmae] → [vacancy] + HfF₃(dmae). It starts from a rebuilt surface, 1.19 eV below the prepared one in r²SCAN+rVV10, in which the Hf atom has already come out onto the surface, 6.3 Å from its site, and has 6 F as neighbours. An O and an F have also traded sites 8 Å from that atom, which gives 0.2 eV of that gain. With 1 dmae, 1 of the surface's own O has changed site. That state's energy includes this, on which the methods can differ much. With 1 dmae, the Hf atom has moved 6.5 Å from its place in the rebuilt surface. The whole face can rebuild to a lower form. Its own record lists a doubt.", "r²SCAN+rVV10": 3.77, "HSE06-D3(BJ)": 3.4, "rev-vdW-DF2": 2.77, "RPBE": -0.07, "ωB97M-V": 3.93}, {"member": "fluorinated monoclinic ZrO₂(-111), with 18.0 F per nm²", "note": "[Zr with 1 dmae] → [vacancy] + ZrF₃(dmae). It starts from a rebuilt surface, 0.85 eV below the prepared one in r²SCAN+rVV10, in which the Zr atom has already come out onto the surface, 6.4 Å from its site, and has 6 F as neighbours. An O and an F have also traded sites 8 Å from that atom, which gives 0.2 eV of that gain. With 1 dmae, 1 of the surface's own O has changed site. That state's energy includes this, on which the methods can differ much. With 1 dmae, the Zr atom has moved 6.5 Å from its place in the rebuilt surface. The whole face can rebuild to a lower form. Its own record lists a doubt.", "r²SCAN+rVV10": 3.58, "HSE06-D3(BJ)": 3.35, "rev-vdW-DF2": 2.74, "RPBE": 0.01, "ωB97M-V": 3.74}, {"member": "fluorinated rutile SnO₂(110), with 9.3 F per nm²", "note": "[Sn with 1 dmae] → [vacancy] + SnF₃(dmae). On the surface one dmae is more a radical than an anion. In the surface with 1 dmae on its Sn atom and 1 F fewer, the gap has all but closed in r²SCAN+rVV10, and the methods can differ much over that. By a learned potential, the surface with 1 dmae on its Sn atom and 1 F fewer is metastable by about 0.8 eV. HSE06-D3(BJ) is less sure here. Its own record lists a doubt.", "r²SCAN+rVV10": 5.77, "HSE06-D3(BJ)": 5.45, "rev-vdW-DF2": 4.96, "RPBE": 2.71}, {"member": "fluorinated wurtzite ZnO(10-10), with 11.9 F per nm²", "note": "[Zn with 1 dmae] → [vacancy] + ZnF(dmae). With 1 dmae, 1 of the surface's own O has changed site. That state's energy includes this, on which the methods can differ much. With 1 dmae, the Zn atom has moved 4.4 Å from its site, and is already partly removed. Around the vacancy, 1 of the surface's own O has changed site. That state's energy includes this, on which the methods can differ much. The whole face can rebuild to a lower form.", "r²SCAN+rVV10": 3.69, "HSE06-D3(BJ)": 3.32, "rev-vdW-DF2": 2.93, "ωB97M-V": 3.66}, {"member": "fluorinated α-Al₂O₃(0001), with 10.2 F per nm²", "note": "[Al with 1 dmae] → [vacancy] + AlF₂(dmae). It starts from a rebuilt surface, 0.97 eV below the prepared one in r²SCAN+rVV10, in which the Al atom has moved 5.5 Å and has 3 F and 3 O as neighbours. Its own record lists a doubt.", "r²SCAN+rVV10": 5.59, "HSE06-D3(BJ)": 5.55, "rev-vdW-DF2": 5.05, "RPBE": 3.4, "ωB97M-V": 5.55}, {"member": "fluorinated α-Al₂O₃(0001), with 15.3 F per nm²", "note": "[Al with 1 dmae] → [vacancy] + AlF₂(dmae). Its own record lists a doubt.", "r²SCAN+rVV10": 3.85, "HSE06-D3(BJ)": 3.75, "rev-vdW-DF2": 3.13, "RPBE": 1.03, "ωB97M-V": 3.83}, {"member": "fluorinated β-Ga₂O₃(010), with 11.6 F per nm²", "note": "[Ga with 1 dmae] → [vacancy] + GaF₂(dmae). In r²SCAN+rVV10 the vacancy can heal by 1.2 eV. The whole face can rebuild to a lower form.", "r²SCAN+rVV10": 5.53, "HSE06-D3(BJ)": 4.95, "rev-vdW-DF2": 4.53, "RPBE": 2.0, "ωB97M-V": 5.54}, {"member": "α-AlF₃(01-12) at its fivefold site", "note": "[Al with 1 dmae] → [vacancy] + AlF₂(dmae). With 1 dmae, 1 of the surface's own F has gone to a new site, and that state's energy includes this, on which the methods can differ much. In r²SCAN+rVV10 the vacancy can heal by 0.7 eV.", "r²SCAN+rVV10": 6.06, "HSE06-D3(BJ)": 5.54, "rev-vdW-DF2": 5.1, "RPBE": 2.62, "ωB97M-V": 5.92}, {"member": "α-AlF₃(01-12) at its sixfold site", "note": "[Al with 1 dmae] → [vacancy] + AlF₂(dmae). In r²SCAN+rVV10 the vacancy can heal by 0.8 eV.", "r²SCAN+rVV10": 5.82, "HSE06-D3(BJ)": 5.28, "rev-vdW-DF2": 4.81, "RPBE": 2.27, "ωB97M-V": 5.68}, {"member": "α-AlF₃(01-12) with one added AlF₃ unit", "note": "[Al with 1 dmae] → [vacancy] + AlF₂(dmae).", "r²SCAN+rVV10": 3.77, "HSE06-D3(BJ)": 3.36, "rev-vdW-DF2": 3.03, "ωB97M-V": 3.67}, {"member": "β-ZrF₄(100)", "note": "[Zr with 1 dmae] → [vacancy] + ZrF₃(dmae).", "r²SCAN+rVV10": 4.28, "HSE06-D3(BJ)": 3.92, "rev-vdW-DF2": 3.31, "RPBE": 0.79, "ωB97M-V": 4.34}, {"member": "β-ZrF₄(100) with one added ZrF₄ unit", "note": "[Zr with 1 dmae] → [vacancy] + ZrF₃(dmae). It starts from a rebuilt surface, 0.06 eV below the prepared one in r²SCAN+rVV10, in which the Zr atom has 6 F as neighbours. HSE06-D3(BJ), rev-vdW-DF2 and above all RPBE put the prepared surface below the rebuilt one, which shifts their values wherever only one side is rebuilt.", "r²SCAN+rVV10": 2.88, "HSE06-D3(BJ)": 2.53, "rev-vdW-DF2": 2.25, "RPBE": 0.36, "ωB97M-V": 2.9}]}, {"quantity": "the energy of the whole removal from this site, in eV", "methods_and_checks": ["A model of a step in thermal atomic layer etching. Materials and reagents are varied systematically, so this pair needn't be a known or workable etch. Each value is the energy of its equation's right side less the left, so a large positive one is a very unfavourable step. What isn't in square brackets is a gas. Each gas is the one written molecule, though some would condense or form dimers, as those of Al and Ga do strongly. Plane-wave PAW DFT, with no zero-point terms. Learned potentials proposed the structures, r²SCAN+rVV10 converged them, and any other method is a single point on those. RPBE has no dispersion term, so can put a state that dispersion binds, as it does a large adsorbed molecule, far too high. This sort missed our check against the temperatures at which chlorosilanes and TiCl₄ begin to etch fluoride powders, which tests only an order. Over 17 cases, the energy of an atom's whole removal from one flat face in r²SCAN+rVV10 put 28 of 38 like pairs (74%) in the measured order, where the mark was 75% and chance gives 50%. Those cases rest on seven slabs, and no other ligand or sort of surface was tested. With two or more ligands on the atom, one search alone can miss a far lower form. "], "members": [{"member": "GaF₃(01-12) at its fivefold site", "note": "[surface] + Hdmae → [vacancy] + GaF₂(dmae) + HF. In r²SCAN+rVV10 the vacancy can heal by 1.1 eV.", "r²SCAN+rVV10": 3.66, "HSE06-D3(BJ)": 3.21, "rev-vdW-DF2": 2.78, "RPBE": 1.64, "ωB97M-V": 3.48}, {"member": "HfF₄(100)", "note": "[surface] + Hdmae → [vacancy] + HfF₃(dmae) + HF.", "r²SCAN+rVV10": 3.29, "HSE06-D3(BJ)": 2.93, "rev-vdW-DF2": 2.44, "RPBE": 0.94, "ωB97M-V": 3.3}, {"member": "InF₃(01-12)", "note": "[surface] + Hdmae → [vacancy] + InF₂(dmae) + HF.", "r²SCAN+rVV10": 3.95, "HSE06-D3(BJ)": 3.55, "rev-vdW-DF2": 3.04, "RPBE": 1.99, "ωB97M-V": 3.79}, {"member": "LaF₃(0001)", "note": "[surface] + Hdmae → [vacancy] + LaF₂(dmae) + HF.", "r²SCAN+rVV10": 6.3, "HSE06-D3(BJ)": 5.9, "rev-vdW-DF2": 5.35, "RPBE": 3.42, "ωB97M-V": 6.51}, {"member": "LiF(100)", "note": "[surface] + Hdmae → [vacancy] + Li(dmae) + HF.", "r²SCAN+rVV10": 4.52, "HSE06-D3(BJ)": 4.53, "rev-vdW-DF2": 4.16, "RPBE": 3.64, "ωB97M-V": 4.43}, {"member": "MgF₂(110)", "note": "[surface] + Hdmae → [vacancy] + MgF(dmae) + HF. In r²SCAN+rVV10 the vacancy can heal by 1.0 eV.", "r²SCAN+rVV10": 6.02, "HSE06-D3(BJ)": 5.75, "rev-vdW-DF2": 5.31, "RPBE": 4.39, "ωB97M-V": 5.79}, {"member": "ScF₃(100) at its fivefold site", "note": "[surface] + Hdmae → [vacancy] + ScF₂(dmae) + HF. In r²SCAN+rVV10 the vacancy can heal by 0.5 eV. Its own record lists a doubt.", "r²SCAN+rVV10": 4.54, "HSE06-D3(BJ)": 5.06, "rev-vdW-DF2": 4.34, "RPBE": 4.43, "ωB97M-V": 4.6}, {"member": "SnF₄(001)", "note": "[surface] + Hdmae → [vacancy] + SnF₃(dmae) + HF.", "r²SCAN+rVV10": 3.67, "HSE06-D3(BJ)": 3.25, "rev-vdW-DF2": 2.5, "RPBE": 1.1, "ωB97M-V": 3.45}, {"member": "SrF₂(111)", "note": "[surface] + Hdmae → [vacancy] + SrF(dmae) + HF.", "r²SCAN+rVV10": 7.06, "HSE06-D3(BJ)": 6.93, "rev-vdW-DF2": 6.51, "RPBE": 5.56, "ωB97M-V": 7.16}, {"member": "ZnF₂(110)", "note": "[surface] + Hdmae → [vacancy] + ZnF(dmae) + HF. In r²SCAN+rVV10 the vacancy can heal by 0.7 eV.", "r²SCAN+rVV10": 3.67, "HSE06-D3(BJ)": 3.29, "rev-vdW-DF2": 2.83, "RPBE": 1.79, "ωB97M-V": 3.55}, {"member": "fluorinated bixbyite In₂O₃(111), with 3.4 F per nm²", "note": "[surface] + Hdmae → [vacancy] + InF₂(dmae) + HF.", "r²SCAN+rVV10": 5.74, "HSE06-D3(BJ)": 5.31, "rev-vdW-DF2": 4.73, "RPBE": 3.38, "ωB97M-V": 5.79}, {"member": "fluorinated monoclinic HfO₂(-111), with 18.3 F per nm²", "note": "[surface] + Hdmae → [vacancy] + HfF₃(dmae) + HF. It starts from a rebuilt surface, 1.19 eV below the prepared one in r²SCAN+rVV10, in which the Hf atom has already come out onto the surface, 6.3 Å from its site, and has 6 F as neighbours. An O and an F have also traded sites 8 Å from that atom, which gives 0.2 eV of that gain. The whole face can rebuild to a lower form. Its own record lists a doubt.", "r²SCAN+rVV10": 2.42, "HSE06-D3(BJ)": 2.29, "rev-vdW-DF2": 1.94, "RPBE": 1.16, "ωB97M-V": 2.48}, {"member": "fluorinated monoclinic ZrO₂(-111), with 18.0 F per nm²", "note": "[surface] + Hdmae → [vacancy] + ZrF₃(dmae) + HF. It starts from a rebuilt surface, 0.85 eV below the prepared one in r²SCAN+rVV10, in which the Zr atom has already come out onto the surface, 6.4 Å from its site, and has 6 F as neighbours. An O and an F have also traded sites 8 Å from that atom, which gives 0.2 eV of that gain. The whole face can rebuild to a lower form. Its own record lists a doubt.", "r²SCAN+rVV10": 2.37, "HSE06-D3(BJ)": 2.22, "rev-vdW-DF2": 1.9, "RPBE": 1.07, "ωB97M-V": 2.39}, {"member": "fluorinated rutile SnO₂(110), with 9.3 F per nm²", "note": "[surface] + Hdmae → [vacancy] + SnF₃(dmae) + HF. Its own record lists a doubt.", "r²SCAN+rVV10": 5.06, "HSE06-D3(BJ)": 4.94, "rev-vdW-DF2": 3.91, "RPBE": 2.31, "ωB97M-V": 5.14}, {"member": "fluorinated wurtzite ZnO(10-10), with 11.9 F per nm²", "note": "[surface] + Hdmae → [vacancy] + ZnF(dmae) + HF. Around the vacancy, 1 of the surface's own O has changed site. That state's energy includes this, on which the methods can differ much. The whole face can rebuild to a lower form.", "r²SCAN+rVV10": 2.41, "HSE06-D3(BJ)": 2.29, "rev-vdW-DF2": 1.95, "RPBE": 1.37, "ωB97M-V": 2.38}, {"member": "fluorinated α-Al₂O₃(0001), with 10.2 F per nm²", "note": "[surface] + Hdmae → [vacancy] + AlF₂(dmae) + HF. It starts from a rebuilt surface, 0.97 eV below the prepared one in r²SCAN+rVV10, in which the Al atom has moved 5.5 Å and has 3 F and 3 O as neighbours. Its own record lists a doubt.", "r²SCAN+rVV10": 3.55, "HSE06-D3(BJ)": 3.41, "rev-vdW-DF2": 3.11, "RPBE": 2.35, "ωB97M-V": 3.41}, {"member": "fluorinated α-Al₂O₃(0001), with 15.3 F per nm²", "note": "[surface] + Hdmae → [vacancy] + AlF₂(dmae) + HF. Its own record lists a doubt.", "r²SCAN+rVV10": 3.95, "HSE06-D3(BJ)": 3.72, "rev-vdW-DF2": 3.23, "RPBE": 1.93, "ωB97M-V": 3.77}, {"member": "fluorinated β-Ga₂O₃(010), with 11.6 F per nm²", "note": "[surface] + Hdmae → [vacancy] + GaF₂(dmae) + HF. In r²SCAN+rVV10 the vacancy can heal by 1.2 eV. The whole face can rebuild to a lower form.", "r²SCAN+rVV10": 3.87, "HSE06-D3(BJ)": 3.33, "rev-vdW-DF2": 3.03, "RPBE": 1.57, "ωB97M-V": 3.84}, {"member": "α-AlF₃(01-12) at its fivefold site", "note": "[surface] + Hdmae → [vacancy] + AlF₂(dmae) + HF. In r²SCAN+rVV10 the vacancy can heal by 0.7 eV.", "r²SCAN+rVV10": 4.78, "HSE06-D3(BJ)": 4.35, "rev-vdW-DF2": 3.98, "RPBE": 2.72, "ωB97M-V": 4.57}, {"member": "α-AlF₃(01-12) at its sixfold site", "note": "[surface] + Hdmae → [vacancy] + AlF₂(dmae) + HF. In r²SCAN+rVV10 the vacancy can heal by 0.8 eV.", "r²SCAN+rVV10": 4.85, "HSE06-D3(BJ)": 4.42, "rev-vdW-DF2": 4.03, "RPBE": 2.8, "ωB97M-V": 4.63}, {"member": "α-AlF₃(01-12) with one added AlF₃ unit", "note": "[surface] + Hdmae → [vacancy] + AlF₂(dmae) + HF.", "r²SCAN+rVV10": 2.6, "HSE06-D3(BJ)": 2.31, "rev-vdW-DF2": 2.07, "RPBE": 1.3, "ωB97M-V": 2.42}, {"member": "β-ZrF₄(100)", "note": "[surface] + Hdmae → [vacancy] + ZrF₃(dmae) + HF.", "r²SCAN+rVV10": 3.16, "HSE06-D3(BJ)": 2.85, "rev-vdW-DF2": 2.36, "RPBE": 0.83, "ωB97M-V": 3.18}, {"member": "β-ZrF₄(100) with one added ZrF₄ unit", "note": "[surface] + Hdmae → [vacancy] + ZrF₃(dmae) + HF. It starts from a rebuilt surface, 0.06 eV below the prepared one in r²SCAN+rVV10, in which the Zr atom has 6 F as neighbours. HSE06-D3(BJ), rev-vdW-DF2 and above all RPBE put the prepared surface below the rebuilt one, which shifts their values wherever only one side is rebuilt.", "r²SCAN+rVV10": 1.81, "HSE06-D3(BJ)": 1.29, "ωB97M-V": 1.81}]}, {"quantity": "the energy of the whole removal from the bulk crystal, in eV", "methods_and_checks": ["A model of a step in thermal atomic layer etching. Materials and reagents are varied systematically, so this pair needn't be a known or workable etch. Each value is the energy of its equation's right side less the left, so a large positive one is a very unfavourable step. What isn't in square brackets is a gas. Each gas is the one written molecule, though some would condense or form dimers, as those of Al and Ga do strongly. Plane-wave PAW DFT, with no zero-point terms. Learned potentials proposed the structures, r²SCAN+rVV10 converged them, and any other method is a single point on those. RPBE has no dispersion term, so can put a state that dispersion binds, as it does a large adsorbed molecule, far too high. This sort missed our check against the temperatures at which chlorosilanes and TiCl₄ begin to etch fluoride powders, which tests only an order. Over 17 cases, the energy of an atom's whole removal from one flat face in r²SCAN+rVV10 put 28 of 38 like pairs (74%) in the measured order, where the mark was 75% and chance gives 50%. Those cases rest on seven slabs, and no other ligand or sort of surface was tested. With two or more ligands on the atom, one search alone can miss a far lower form. "], "members": [{"member": "GaF₃(01-12) at its fivefold site", "note": "[Ga's share of the crystal] + Hdmae → GaF₂(dmae) + HF. It doesn't depend on the face.", "r²SCAN+rVV10": 1.83, "HSE06-D3(BJ)": 1.51, "rev-vdW-DF2": 1.26, "RPBE": 0.5, "ωB97M-V": 1.69}, {"member": "HfF₄(100)", "note": "[Hf's share of the crystal] + Hdmae → HfF₃(dmae) + HF. It doesn't depend on the face.", "r²SCAN+rVV10": 2.37, "HSE06-D3(BJ)": 2.09, "rev-vdW-DF2": 1.73, "RPBE": 0.62, "ωB97M-V": 2.39}, {"member": "InF₃(01-12)", "note": "[In's share of the crystal] + Hdmae → InF₂(dmae) + HF. It doesn't depend on the face.", "r²SCAN+rVV10": 2.76, "HSE06-D3(BJ)": 2.47, "rev-vdW-DF2": 2.13, "RPBE": 1.45, "ωB97M-V": 2.62}, {"member": "LaF₃(0001)", "note": "[La's share of the crystal] + Hdmae → LaF₂(dmae) + HF. It doesn't depend on the face.", "r²SCAN+rVV10": 4.57, "HSE06-D3(BJ)": 4.43, "rev-vdW-DF2": 3.96, "RPBE": 2.75, "ωB97M-V": 4.74}, {"member": "LiF(100)", "note": "[Li's share of the crystal] + Hdmae → Li(dmae) + HF. It doesn't depend on the face.", "r²SCAN+rVV10": 3.35, "HSE06-D3(BJ)": 3.43, "rev-vdW-DF2": 3.1, "RPBE": 2.73, "ωB97M-V": 3.29}, {"member": "MgF₂(110)", "note": "[Mg's share of the crystal] + Hdmae → MgF(dmae) + HF. It doesn't depend on the face.", "r²SCAN+rVV10": 4.19, "HSE06-D3(BJ)": 4.04, "rev-vdW-DF2": 3.71, "RPBE": 3.06, "ωB97M-V": 4.02}, {"member": "ScF₃(100) at its fivefold site", "note": "[Sc's share of the crystal] + Hdmae → ScF₂(dmae) + HF. It doesn't depend on the face. Its own record lists a doubt.", "r²SCAN+rVV10": 3.26, "HSE06-D3(BJ)": 3.22, "rev-vdW-DF2": 2.83, "RPBE": 2.34, "ωB97M-V": 3.3}, {"member": "SnF₄(001)", "note": "[Sn's share of the crystal] + Hdmae → SnF₃(dmae) + HF. It doesn't depend on the face.", "HSE06-D3(BJ)": 0.95, "RPBE": -0.07, "ωB97M-V": 1.12}, {"member": "SrF₂(111)", "note": "[Sr's share of the crystal] + Hdmae → SrF(dmae) + HF. It doesn't depend on the face.", "r²SCAN+rVV10": 4.91, "HSE06-D3(BJ)": 4.86, "rev-vdW-DF2": 4.49, "RPBE": 3.8, "ωB97M-V": 4.92}, {"member": "ZnF₂(110)", "note": "[Zn's share of the crystal] + Hdmae → ZnF(dmae) + HF. It doesn't depend on the face.", "r²SCAN+rVV10": 2.5, "HSE06-D3(BJ)": 2.28, "rev-vdW-DF2": 1.91, "ωB97M-V": 2.43}, {"member": "α-AlF₃(01-12) at its fivefold site", "note": "[Al's share of the crystal] + Hdmae → AlF₂(dmae) + HF. It doesn't depend on the face.", "r²SCAN+rVV10": 2.52, "HSE06-D3(BJ)": 2.26, "rev-vdW-DF2": 2.05, "RPBE": 1.3, "ωB97M-V": 2.36}, {"member": "α-AlF₃(01-12) at its sixfold site", "note": "[Al's share of the crystal] + Hdmae → AlF₂(dmae) + HF. It doesn't depend on the face.", "r²SCAN+rVV10": 2.52, "HSE06-D3(BJ)": 2.26, "rev-vdW-DF2": 2.05, "RPBE": 1.3, "ωB97M-V": 2.36}, {"member": "α-AlF₃(01-12) with one added AlF₃ unit", "note": "[Al's share of the crystal] + Hdmae → AlF₂(dmae) + HF. It doesn't depend on the face.", "r²SCAN+rVV10": 2.52, "HSE06-D3(BJ)": 2.26, "rev-vdW-DF2": 2.05, "RPBE": 1.3, "ωB97M-V": 2.36}, {"member": "β-ZrF₄(100)", "note": "[Zr's share of the crystal] + Hdmae → ZrF₃(dmae) + HF. It doesn't depend on the face.", "r²SCAN+rVV10": 2.3, "HSE06-D3(BJ)": 2.04, "rev-vdW-DF2": 1.69, "RPBE": 0.56, "ωB97M-V": 2.31}, {"member": "β-ZrF₄(100) with one added ZrF₄ unit", "note": "[Zr's share of the crystal] + Hdmae → ZrF₃(dmae) + HF. It doesn't depend on the face.", "r²SCAN+rVV10": 2.3, "HSE06-D3(BJ)": 2.04, "rev-vdW-DF2": 1.69, "RPBE": 0.56, "ωB97M-V": 2.31}]}]}